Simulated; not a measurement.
{"material": "amorphous AlN", "defect": "O in place of N", "method": "These results are calculated by density functional theory, in the hybrid HSE06 unless a key names another functional. The film is modelled by 6 periodic cells, with no surface, which were chosen from 12 for a low energy and a wide gap. First the learned potential PET-MAD-S 1.6 quenched them from the melt at about 100 K/ps, with springs to keep hot anions from pairing. r²SCAN then aged each by keeping whichever of over 100 local disturbances lowered it, and r²SCAN+rVV10 relaxed it to zero stress. Plain r²SCAN then relaxed its atoms once more. Each site is a random N atom of a cell. The film only relaxes about the defect, and isn't melted or annealed with it, so an impurity that was there during growth may be bonded otherwise. Our plane-wave PAW DFT code relaxed each charge at fixed volume and spin, first in r²SCAN (500 eV) from distorted starts and from the neighbouring charges' structures, and then in HSE06 (450 eV) from the best of those, at the k-point (¼, ¼, ¼), with Γ too for the band edges. Spin–orbit coupling and zero-point motion are left out. Charged cells have Kumagai and Oba's correction, and vertical levels that of Gake et al., both in our own code, with the film's dielectric constants from perturbation theory in r²SCAN, at Γ in one to three of its cells.", "known_error": "In our tests, mostly on vacancies, H and main-group guests in oxides and nitrides, a site's thermodynamic level in HSE06 moved by 0.05 eV in VASP at the same structures (root mean square), by 0.2 in a cell four times as large, and by 0.2 with 60% more starts, which moved a mean of six sites by 0.1. Most hardly moved, and a few by 1 eV or more. Those starts moved HSE06's vertical levels by 0.4 eV, and formation energies in both HSE06 and r²SCAN by 0.2, apart from two sites in Si₃N₄. Where we compared them, HSE06's gaps of such cells lay from about 1.5 eV under measured ones (SiO₂ and AlN) to about 1 over (Nb₂O₅), so whether a level near an edge is in a real film's gap isn't settled.", "check_against_measurements": "We found no measured level of an identified defect in an amorphous nitride. In HSE06, eleven vertical levels in amorphous oxides were 0.9 eV from measured absorption, photoemission and detrapping energies (root mean square), which misses our bar of 0.6, though an absorption also has the attraction that these leave out. The error in a change was 1.2 eV, against 2.1 for predicting none. HSE06's thermodynamic levels in two silicate glasses failed against redox potentials in melts: under 80% of pairs were in order, and changes were worse than predicting none. A melt compensates each charge and these cells don't, and the errors follow the defect's charge, by about 1 eV for each unit.", "definitions": "A level is the Fermi level at which two relaxed charges are equal in energy, whatever barrier lies between them. A vertical level keeps the atoms of its first charge, and has no attraction between electron and hole. Each method's edges are its own highest filled and lowest empty levels of the same cell with nothing added. They can be tail states, and they and the film's own traps can lie on the miscoordinated atoms that a fast quench leaves. U is the level at which a charge gains an electron less that at which it loses one. It is given only at sites where every carrier is on or beside the defect, so its mean needn't be the difference of the mean levels. A carrier counts as spread if under about half of it lies in a sphere of 15 atoms' volume. So small a cell can't hold a shallow, hydrogen-like state. A state with no unpaired electron is spin-restricted. Each method has its own state of each charge, which is the lowest that it found, except that one with a spread carrier has to be 0.7 eV lower to count, and one with a carrier trapped elsewhere 0.5 eV. Charges that weren't tried can be lower, as the film itself can trap further carriers. A bond is any contact within 0.45 Å of the covalent radii's sum that no third atom bridges at over 80°. Formation energies have the Fermi level at the method's own valence edge, and exchange atoms with O₂ molecules and N₂ molecules. They leave out what the glass itself gained, where undoing the defect shows a gain. An atom's spin or share is that in its Voronoi cell.", "charges_tried": ["+1", "0", "−1"], "site": "3 of 6", "place_angstrom": [0.59, 3.99, 2.74], "bonds_of_the_N_that_was_there_in_r2scan": "Al at 1.88, Al at 1.89, Al at 1.92, Al at 1.99 Å", "the_host_cells_atoms_by_number_of_bonds_in_r2scan": {"Al": {"4": 52, "5": 2}, "N": {"3": 3, "4": 48, "5": 3}}, "structure_before_relaxing_made_from_the_r2scan_host": {"lattice_angstrom": [[10.705, 0.008, -0.05], [0.007, 10.596, -0.036], [-0.052, -0.034, 10.426]], "positions_angstrom": {"Al1": [0.18, 5.6, 6.19], "Al2": [9.74, 8.95, 0.03], "Al3": [0.81, 7.41, 4.49], "Al4": [8.64, 6.79, 5.51], "Al5": [7.85, 10.58, 8.71], "Al6": [9.98, 5.23, 3.28], "Al7": [3.62, 3.82, 0.92], "Al8": [7.0, 4.4, 2.62], "Al9": [1.84, 9.58, 0.05], "Al10": [10.07, 8.92, 7.12], "Al11": [5.59, 8.86, 8.34], "Al12": [6.46, 2.64, 7.84], "Al13": [5.96, 7.33, 3.9], "Al14": [3.19, 8.7, 2.7], "Al15": [0.47, 6.68, 9.17], "Al16": [4.3, 9.15, 5.43], "Al17": [2.91, 1.41, 4.51], "Al18": [7.41, 5.04, 7.98], "Al19": [2.12, 4.31, 3.84], "Al20": [-0.01, 2.29, 3.28], "Al21": [10.33, 1.39, 9.77], "Al22": [5.8, 7.03, 6.64], "Al23": [6.03, 1.78, 0.34], "Al24": [1.86, 9.56, 5.66], "Al25": [9.73, 3.55, 8.34], "Al26": [4.44, 5.4, 8.62], "Al27": [6.27, 4.8, 10.29], "Al28": [8.94, 8.24, 2.96], "Al29": [2.64, 1.92, 9.81], "Al30": [7.32, 9.58, 5.58], "Al31": [3.19, 8.3, 8.06], "Al32": [1.85, 4.06, 8.41], "Al33": [8.57, 0.94, 3.85], "Al34": [0.53, 4.23, 0.77], "Al35": [9.81, 0.95, 6.47], "Al36": [3.13, 6.24, 6.01], "Al37": [1.28, 0.94, 7.89], "Al38": [5.68, 10.45, 3.06], "Al39": [5.76, 1.91, 4.73], "Al40": [8.4, 3.54, 5.39], "Al41": [3.64, 7.24, 0.07], "Al42": [3.62, 3.23, 6.63], "Al43": [4.62, 9.96, 0.2], "Al44": [8.93, 6.2, 0.75], "Al45": [4.25, 5.97, 2.02], "Al46": [0.58, 10.03, 2.76], "Al47": [4.13, 0.78, 7.37], "Al48": [8.62, 3.26, 1.11], "Al49": [0.91, 7.22, 1.64], "Al50": [5.06, 4.71, 4.13], "Al51": [3.23, 1.11, 2.06], "Al52": [6.83, 8.67, 0.51], "Al53": [8.11, 7.39, 8.66], "Al54": [8.48, 0.32, 1.46], "N55": [9.85, 3.17, 10.23], "N56": [0.58, 10.27, 6.71], "N57": [6.72, 3.4, 0.99], "N58": [9.0, 1.91, 2.27], "N59": [4.45, 5.41, 0.15], "N60": [7.79, 5.81, 9.69], "N61": [6.46, 10.6, 1.27], "N62": [7.19, 8.9, 9.14], "N63": [4.9, 6.19, 5.27], "N64": [6.61, 1.32, 9.07], "N65": [4.46, 1.24, 3.45], "N66": [10.4, 7.02, 3.04], "N67": [0.54, 9.0, 1.15], "N68": [2.75, 3.11, 5.08], "N69": [5.2, 2.13, 6.54], "N70": [2.11, 7.81, 9.44], "N71": [4.82, 8.82, 3.64], "N72": [5.82, 8.92, 6.45], "N73": [8.43, 8.01, 1.15], "N74": [1.66, 8.97, 3.89], "N75": [5.11, 8.23, 0.43], "N76": [7.69, 7.96, 4.39], "N77": [6.9, 0.4, 4.43], "N78": [9.37, 5.09, 5.05], "N79": [5.91, 5.89, 2.78], "N80": [3.18, 10.01, 1.32], "N81": [4.1, 2.0, 0.57], "N82": [2.02, 3.67, 10.25], "N83": [10.42, 1.91, 7.93], "N84": [4.74, 7.16, 8.19], "N85": [9.12, 0.07, 10.19], "N86": [3.3, 0.11, 5.81], "N87": [2.81, 7.11, 1.82], "N88": [0.28, 5.02, 7.99], "N89": [6.64, 3.56, 4.31], "N90": [1.51, 1.14, 3.07], "N91": [8.14, 3.51, 7.27], "N92": [2.87, 8.1, 6.28], "N93": [10.35, 7.49, 5.97], "N94": [7.57, 6.6, 7.03], "N95": [9.39, 10.05, 2.99], "N96": [3.17, 4.89, 7.42], "N97": [8.66, 4.9, 2.04], "N98": [3.66, 4.38, 2.74], "N99": [1.35, 0.59, 9.76], "N100": [5.85, 4.27, 8.54], "N101": [9.58, 2.03, 4.94], "N102": [4.12, 9.98, 8.68], "N103": [2.76, 2.12, 7.95], "N104": [9.89, 8.01, 8.79], "N105": [0.11, 6.04, 0.43], "N106": [8.57, 10.18, 6.89], "N107": [1.65, 5.79, 4.98], "O108": [0.59, 3.99, 2.74]}}, "gap_in_hse06_ev": 3.42, "gap_in_r2scan_ev": 2.65, "levels": [{"charges": "+1/0", "above_valence_edge_in_hse06_ev": 2.7, "below_conduction_edge_in_hse06_ev": 0.73, "above_valence_edge_in_r2scan_ev": 2.02, "notes_on_hse06": ["Here a carrier lies mainly on the film's atoms beyond the defect's first neighbours at charge 0, in a trap that the film has anyway or that the defect made."]}, {"charges": "0/−1", "above_valence_edge_in_hse06_ev": 2.49, "below_conduction_edge_in_hse06_ev": 0.93, "above_valence_edge_in_r2scan_ev": 1.95, "notes_on_hse06": ["Here a carrier lies mainly on the film's atoms beyond the defect's first neighbours at charge 0 and −1, in a trap that the film has anyway or that the defect made."]}, {"charges": "+1/−1", "above_valence_edge_in_hse06_ev": 2.59, "below_conduction_edge_in_hse06_ev": 0.83, "above_valence_edge_in_r2scan_ev": 1.99, "notes_on_hse06": ["Here a carrier lies mainly on the film's atoms beyond the defect's first neighbours at charge −1, in a trap that the film has anyway or that the defect made."]}], "states_in_hse06": [{"charge": "+1", "unpaired_electrons": 0, "lowest_of_the_charges_tried_at_fermi_levels": "below 2.59 eV", "formation_energy_in_hse06_ev": -4.07, "formation_energy_in_r2scan_ev": -3.45, "correction_included_in_hse06_ev": 0.19, "bonds_of_the_added_O": "Al at 1.84, Al at 1.86, Al at 1.89 Å", "unpaired_electrons_tried_in_either_method": [0], "starts": {"HSE06": 1, "r²SCAN": 8}, "largest_force_ev_per_angstrom": 0.007, "relaxed_positions_of_atoms_that_moved_over_0.15_angstrom": {"Al34": [0.48, 4.29, 0.42], "O108": [0.54, 3.96, 3.0]}}, {"charge": "0", "unpaired_electrons": 1, "carriers": "some trapped elsewhere in the film", "formation_energy_in_hse06_ev": -1.37, "formation_energy_in_r2scan_ev": -1.43, "bonds_of_the_added_O": "Al at 1.82, Al at 1.83, Al at 1.93 Å", "atoms_with_most_spin": [{"atom": "Al50", "spin": 0.4, "from_the_added_atom_angstrom": 5.2, "bonds": "N at 1.83, N at 1.91, N at 1.96 Å"}, {"atom": "Al42", "spin": 0.12, "from_the_added_atom_angstrom": 4.8, "bonds": "N at 1.82, N at 1.92, N at 1.94, N at 2.00 Å"}], "other_minima": [{"uncorrected_energy_over_this_in_hse06_ev": 0.56, "unpaired_electrons": 1}], "unpaired_electrons_tried_in_either_method": [1], "starts": {"HSE06": 3, "r²SCAN": 15}, "largest_force_ev_per_angstrom": 0.008, "relaxed_positions_of_atoms_that_moved_over_0.15_angstrom": {"Al7": [3.55, 3.78, 0.74], "Al11": [5.53, 8.84, 8.56], "Al22": [5.86, 7.18, 6.74], "Al32": [1.86, 3.95, 8.23], "Al34": [0.55, 4.24, 0.49], "Al42": [3.6, 3.24, 6.44], "Al43": [4.53, 10.12, 0.17], "Al45": [4.05, 5.75, 2.14], "Al50": [5.32, 4.78, 4.56], "N63": [4.99, 6.4, 5.36], "N68": [2.34, 2.95, 5.16], "N72": [5.8, 9.03, 6.56], "N75": [5.12, 8.39, 0.24], "N79": [5.73, 5.76, 2.91], "N82": [2.0, 3.59, 10.07], "N89": [6.77, 3.55, 4.36], "N98": [3.19, 4.2, 2.45], "O108": [0.43, 3.95, 2.96]}}, {"charge": "−1", "unpaired_electrons": 0, "carriers": "some trapped elsewhere in the film", "lowest_of_the_charges_tried_at_fermi_levels": "above 2.59 eV", "formation_energy_in_hse06_ev": 1.12, "formation_energy_in_r2scan_ev": 0.52, "correction_included_in_hse06_ev": 0.24, "bonds_of_the_added_O": "Al at 1.83, Al at 1.87, Al at 2.03 Å", "shortest_new_or_shortened_unbridged_contacts_between_the_films_cations": ["Al19–Al50 at 2.77 Å"], "trapped_pairs": [{"what": "a pair of electrons", "mainly_on": [{"atom": "Al50", "share": 0.24, "from_the_added_atom_angstrom": 5.3, "bonds": "N at 1.85, N at 1.95, N at 2.00, Al at 2.77 Å"}, {"atom": "Al19", "share": 0.11, "from_the_added_atom_angstrom": 2.6, "bonds": "N at 1.80, N at 1.86, N at 1.91, Al at 2.77 Å"}]}], "unpaired_electrons_tried_in_either_method": [0, 2], "starts": {"HSE06": 2, "r²SCAN": 21}, "largest_force_ev_per_angstrom": 0.022, "relaxed_positions_of_atoms_that_moved_over_0.15_angstrom": {"Al7": [3.54, 3.78, 0.7], "Al11": [5.53, 8.85, 8.54], "Al19": [2.55, 4.32, 4.08], "Al20": [0.54, 2.43, 3.94], "Al22": [5.91, 7.2, 6.74], "Al42": [3.52, 3.26, 6.37], "Al45": [4.06, 5.74, 2.1], "Al50": [5.22, 4.79, 4.59], "N58": [8.58, 1.91, 2.23], "N63": [5.04, 6.45, 5.37], "N68": [2.09, 2.83, 5.08], "N72": [5.83, 9.06, 6.56], "N75": [5.12, 8.32, 0.23], "N79": [5.7, 5.76, 2.91], "N82": [1.94, 3.55, 10.12], "N89": [6.75, 3.59, 4.41], "N98": [3.16, 4.19, 2.39], "O108": [0.37, 3.89, 2.77]}}]}